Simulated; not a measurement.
{"material": "A free film of polar orthorhombic (Pca2₁) Hf0.5Zr0.5O2 with (111) faces, 5 layers of cations thick, at its crystal's own lattice, with 2 × (OH⁻ added on the polarisation's positive face and H⁺ added on its negative one) in the cell", "series": ["A free film of polar orthorhombic (Pca2₁) Hf0.5Zr0.5O2 with (111) faces, 5 layers of cations thick, at its crystal's own lattice. What changes is what cancels the polarisation's bound charge.", "A free film of polar orthorhombic (Pca2₁) Hf0.5Zr0.5O2 with (111) faces, 5 layers of cations thick, at its crystal's own lattice, with n × (OH⁻ added on the polarisation's positive face and H⁺ added on its negative one) in the cell. What changes is the number n.", "A free film of a compound in the phase polar orthorhombic (Pca2₁) with (111) faces, 5 layers of cations thick, at its crystal's own lattice, with 2 × (OH⁻ added on the polarisation's positive face and H⁺ added on its negative one) in the cell. What changes is the compound."], "method": "Plane-wave PAW DFT in VASP 6.6.1, with static nuclei and a 600 eV cutoff, on a neutral periodic film of Zr10Hf10O42H4 with 14 Å of vacuum and a dipole correction. It was cut from the crystal's r²SCAN+rVV10 structure (indexed on a cell of 5.248, 5.039 and 5.061 Å at 90.0°, 90.2° and 90.0°), with a face of 7.142 × 7.275 Å at 60.9°. Hf and Zr fill alternate planes, which cross the film. Energies are on a 1×2 k-mesh that is shifted off Γ. Levels are on a 2×2 one with Γ, which can miss a band's edge, and so are HSE06's energies, as differences from r²SCAN+rVV10's. One-shot HSE06 is HSE06's energy and levels on r²SCAN+rVV10's orbitals, without self-consistency. There is no vibrational energy, substrate or electrode. The learned potential PET-MAD, with an electrostatic term of ours, relaxed 891 arrangements of a face on 1 cut of the crystal, with the inside held, and then 64 whole films. It also relaxed 5 starts made from the forms that like films take at another thickness or strain, in a smaller cell or in a like compound, or from its own with Hf and Zr exchanged. With steps from PET-MAD, r²SCAN+rVV10 relaxed 8 structures, and this is the lowest. The others ended +0.00, +0.08, +0.10, +0.12, +0.62, +0.81 and +1.04 eV from it. No larger cell was searched, and no other phase unless this film or a like one fell into it. Every atom was free, with no symmetry. The other functionals' values are single points on that structure and on its crystal's. By our own marks, a film keeps its phase if at most a twentieth of its middle layers' bonds break, as few are new, and as vectors they lie within 0.35 Å of the crystal's on average. A bond that moves by over 1.2 Å counts as broken. Though it passes these marks, we count 1 of its relaxed structures as having left the phase, since the symmetry, within 0.2 Å and apart from any hydrogen, forbids a polarisation along the crystal's. Though they pass these marks, we count 5 of its relaxed structures as having left the phase, since the middle's polar shift is within 0.1 Å of that in a lower one with such a symmetry.", "known_errors": ["We have no measured energy for this sort of ending.", "The crystals' ionisation energies in HSE06, one-shot or self-consistent, against 9 from photoemission on oxides and GaN: 7% off on average (our mark is 10%), and 3 are too large in size; the changes between them are 71% off (mark 50%), and 24 of 27 go the right way. This missed our marks.", "A search with twice the effort, from another seed, found a lower form, by over 0.02 J/m², in 3 of 34 films with an ending or moved ions that keep their phase. The largest gain was 0.09 J/m², or 8% of their mean surface energy.", "The records give the forms so found, but a film with no such start may have missed as much.", "With hydrogen on the faces, the levels depend on which of several nearly tied arrangements is lowest. In 33 of our first 94 watered films with several forms, those within 0.1 eV of each other differed by over 0.5 eV in the vacuum's step, and by up to 1.9 eV, or 30% of an ionisation energy.", "In PBEsol, Quantum ESPRESSO's energies for each area differ from VASP's by 1.1% on average, in 82 of our bare films.", "On average over the 306 of our bare Hf0.5Zr0.5O2 films that had both, one-shot HSE06 differs from self-consistent HSE06 by 0.2% in the energy for each area, +0.05 eV (+0.6%) in the ionisation energy and +0.13 eV (+2.4%) in the gap."], "doubts": ["Some of these results are doubtful; see the notes after them."], "thickness_at_the_crystal's_density_nm": 1.47, "r²SCAN+rVV10_phase": "Of the 53 bonds that its middle has as cut, it has broken 4, and it has made 2 new. As vectors they lie 0.36 Å from the crystal's. The coordination there is 6.8. So it has left its phase, as it was cut. Of the compound's crystals that we calculated, each turned and strained to fit, the nearest to its middle is monoclinic (P2₁/c), with the atoms a root-mean-square 0.27 Å off, and the next is polar orthorhombic (Pca2₁), at 0.36 Å. That is no close fit.", "energies": {"about": "The film's energy over that of its crystal and the gases, for the area of its two faces, so it's their mean. The cell takes up 2 H2O, as free molecules at 0 K.", "excess_energy_J_per_m2": {"r²SCAN+rVV10": 0.935, "r²SCAN": 0.778, "PBEsol": 0.729, "LDA": 0.806, "one-shot HSE06": 0.779, "spread_as_percent_of_the_main_value": 22}, "the_compound's_usual_phase": "monoclinic (P2₁/c)", "the_film's_energy_over_that_phase's_crystal_and_the_gases_meV_per_cation": {"r²SCAN+rVV10": 303.7, "r²SCAN": 274.9, "PBEsol": 261.6, "LDA": 271.8, "one-shot HSE06": 286.7}, "its_own_crystal's_part_of_that_meV_per_cation": {"r²SCAN+rVV10": 38.7, "r²SCAN": 54.6, "PBEsol": 55.2, "LDA": 43.3, "one-shot HSE06": 66.1}, "energy_of_the_change_from_the_bare_film_eV": {"for": "each pair of charges", "r²SCAN+rVV10": -2.06, "r²SCAN": -1.802, "PBEsol": -1.761, "LDA": -2.22, "one-shot HSE06": -1.463, "methods_agree_on_the_sign": "yes"}}, "r²SCAN+rVV10_stress": {"about": "The film's stress beyond its crystal's, as the mean of its two faces. It's positive where a face would shrink, and x is along the cell's first axis.", "excess_stress_N_per_m": {"xx": 3.53, "yy": 3.33, "xy": -1.2}}, "r²SCAN+rVV10_polarisation": {"the_crystal's_bound_charge_by_formal_charges": "0.87 e on each face of the cell (31 μC/cm²), positive on the bottom", "opposite_charge_of_the_moved_ions_e": 2}, "levels_eV": {"the_top's_vacuum_over_the_bottom's": {"r²SCAN+rVV10": 0.04, "r²SCAN": 0.04, "PBEsol": 0.04, "LDA": 0.04}, "about_the_edges": "Against the vacuum beside each face. The film's own edges are its last filled and first empty levels, wherever in the film they lie.", "the_film's_own_edges": {"r²SCAN+rVV10": {"top": {"ionisation_energy": 5.73, "electron_affinity": 1.41}, "bottom": {"ionisation_energy": 5.69, "electron_affinity": 1.37}, "gap": 4.32}, "one-shot HSE06": {"top": {"ionisation_energy": 6.43, "electron_affinity": 0.94}, "bottom": {"ionisation_energy": 6.4, "electron_affinity": 0.91}, "gap": 5.49}}}, "r²SCAN+rVV10_structure": {"about": "Coordinations are Hoppe's effective ones, with their weighted bond lengths. An anion's charge is Bader's, with its hydrogens'. A face's anions are those down to 1.2 Å under its outer layer of cations.", "space_group_within_0.05_A": "P1", "its_cut_leaves_two_like_faces": false, "the_crystal": {"coordination": 6.8, "bond_A": 2.139, "bader_charge_e": 2.67, "anions": ["4 O on 3 cations at 2.11 Å, -1.33 e", "4 O on 4 cations at 2.18 Å, -1.35 e"]}, "layers_of_cations_from_the_top": {"coordination": [5.9, 6.7, 6.8, 6.7, 5.9], "bond_A": [2.121, 2.148, 2.147, 2.146, 2.12], "bader_charge_e": [2.64, 2.67, 2.67, 2.67, 2.64]}, "spacings_between_them_A": [2.927, 2.875, 2.879, 2.931], "their_changes_from_the_crystal's_percent": [-0.8, -2.5, -2.4, -0.6], "each_face's_anions_and_any_foreign_ones_inside": {"top": ["4 O on 3 cations at 2.16 Å, -1.34 e", "2 O on 4 cations at 2.19 Å, -1.34 e", "2 OH on 2 cations at 2.22 Å, -0.71 e"], "bottom": ["4 O on 3 cations at 2.16 Å, -1.34 e", "2 O on 4 cations at 2.18 Å, -1.34 e", "2 OH on 2 cations at 2.22 Å, -0.71 e"]}, "cell_A": [[7.142, 0.0, 0.0], [3.541, 6.355, 0.0], [0.0, 0.0, 29.8]], "fractional_positions": {"H": "0.2419 0.1827 0.7644; 0.6868 0.0935 0.7546; 0.4674 0.6698 0.2453; 0.8993 0.5830 0.2356", "O": "0.2761 0.2522 0.7408; 0.7522 0.9734 0.7348; 0.3303 0.8539 0.7233; 0.8268 0.3109 0.7198; 0.1520 0.6382 0.7067; 0.6981 0.6766 0.6820; 0.5060 0.2662 0.6679; 0.1566 0.1543 0.6655; 0.9276 0.9356 0.6421; 0.4025 0.6645 0.6328; 0.0180 0.5246 0.6281; 0.4997 0.9780 0.6204; 0.8000 0.3359 0.6140; 0.3517 0.3678 0.5794; 0.8126 0.8429 0.5681; 0.1378 0.9639 0.5675; 0.5540 0.6356 0.5452; 0.9876 0.4141 0.5449; 0.6817 0.2156 0.5317; 0.3912 0.0664 0.5270; 0.1501 0.6779 0.5201; 0.9979 0.0749 0.4796; 0.7465 0.6946 0.4723; 0.4645 0.5397 0.4692; 0.1467 0.3537 0.4579; 0.5859 0.1284 0.4555; 0.3320 0.9122 0.4325; 0.0031 0.7938 0.4311; 0.7976 0.3856 0.4204; 0.3371 0.4234 0.3871; 0.6519 0.7730 0.3797; 0.1280 0.2295 0.3726; 0.7451 0.0973 0.3678; 0.2152 0.8255 0.3578; 0.9905 0.5982 0.3347; 0.6372 0.4905 0.3311; 0.4538 0.0756 0.3190; 0.9884 0.1225 0.2924; 0.3286 0.4389 0.2804; 0.8156 0.9031 0.2776; 0.4014 0.7876 0.2657; 0.8669 0.5116 0.2591", "Hf": "0.0156 0.9835 0.7008; 0.0135 0.4521 0.6943; 0.6936 0.6519 0.6013; 0.6688 0.1510 0.6001; 0.3513 0.3514 0.5049; 0.3201 0.8492 0.5026; 0.0017 0.0598 0.4080; 0.9803 0.5491 0.4069; 0.6651 0.7502 0.3094; 0.6585 0.2187 0.3068", "Zr": "0.4900 0.5342 0.6934; 0.4850 0.0022 0.6911; 0.1663 0.2038 0.5932; 0.1461 0.6943 0.5922; 0.8243 0.9055 0.4978; 0.7990 0.4046 0.4956; 0.4779 0.6015 0.4005; 0.4552 0.1003 0.3990; 0.1354 0.2994 0.3055; 0.1340 0.7695 0.2992"}}, "notes_on_the_results": {"doubts": ["This film has left the phase that it was cut from, so its values are those of what it became, and its energy for each area isn't that phase's surface energy. "]}, "run_times": ["a crystal's r²SCAN+rVV10 relaxation in VASP, with steps from PET-MAD, 5 runs (12 to 24 atoms): 246 to 776 s each on 16 vCPUs (AMD EPYC, Intel Xeon).", "a search of the faces with the learned potential PET-MAD, 5 runs (60 to 66 atoms): 336 to 795 s each on 16 vCPUs (AMD EPYC, Intel Xeon).", "a film's r²SCAN+rVV10 relaxation in VASP, with steps from PET-MAD, 11 runs (60 to 66 atoms): 711 to 1,401 s each on 16 vCPUs (AMD EPYC, Intel Xeon).", "relaxations with the learned potential PET-MAD, 4 runs (60 to 66 atoms): 51 to 122 s each on 8 vCPUs (AMD EPYC, Intel Xeon).", "a film's single points in VASP, in r²SCAN+rVV10, r²SCAN, PBEsol and the LDA, with Bader's charges by critic2, 2 runs (60 to 66 atoms): 1,061 to 1,193 s each on 16 vCPUs (AMD EPYC, Intel Xeon).", "a film's one-shot HSE06 single point in VASP, after one in r²SCAN+rVV10, 2 runs (60 to 66 atoms): 1,183 to 1,928 s each on 16 vCPUs (AMD EPYC, Intel Xeon).", "a crystal's single points in VASP, in r²SCAN+rVV10, r²SCAN, PBEsol and the LDA, with Bader's charges by critic2 (12 atoms): 248 s on 8 vCPUs (AMD EPYC).", "a crystal's one-shot HSE06 single point in VASP, after one in r²SCAN+rVV10, 3 runs (12 atoms): 174 to 248 s each on 8 vCPUs (AMD EPYC).", "a crystal's single points in VASP, in r²SCAN+rVV10, r²SCAN, PBEsol and the LDA, with Bader's charges by critic2, 2 runs (12 atoms): 169 to 322 s each on 16 vCPUs (AMD EPYC).", "a molecule's r²SCAN+rVV10 relaxation in VASP, and its single points in the other functionals (3 atoms): 457 s on 16 vCPUs (AMD EPYC)."]}